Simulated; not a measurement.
{"formula": "BaCaZnS3", "space_group": "Cmcm", "property": "dielectric response", "method": {"name": "r²SCAN perturbation theory, at 0 K", "program": "our DFT code", "known_error": "In our tests against measurements, in r²SCAN, electronic permittivities of main-group and closed-shell compounds were typically 4% too high (65 crystals), and static ones under 20 were 4% off (85, mostly measured at room temperature)."}, "notes": ["The indices and the reflectance, at normal incidence, hold well below the gap and above the vibrations, and the polarisability is by Clausius and Mossotti's relation. A single permittivity is a mean over directions, and the single index and the reflectance follow from the mean electronic permittivity. The principal indices are listed lowest first, and the birefringence is their spread.", "Tensors have x along a and y in the plane of a and b, and a Born tensor is that of the atom at its site's listed position, with a row for each direction of the field. An element's sites are numbered in the structure's order.", "The listed frequencies are harmonic, at Γ and transverse, with each degenerate set given once. Stability away from Γ wasn't calculated.", "The remaining notes are on the crystal's structure and ground state.", "The gap in r²SCAN is typically 20 to 30% too narrow, by our tests."], "structure": {"cell": {"a": 4.081, "b": 13.657, "c": 10.604}, "sites": [["Ba", "4c", 0, 0.2538, 0.25], ["Ca", "4a", 0, 0, 0], ["Zn", "4c", 0, 0.5349, 0.25], ["S", "4c", 0, 0.935, 0.25], ["S", "8f", 0, 0.3671, 0.5731]], "relaxed_in": "r²SCAN", "starting_structure": "a calculated one from the Open Quantum Materials Database"}, "values": {"static_permittivity": 12.0, "electronic_permittivity": 4.81, "ionic_permittivity": 7.21, "refractive_index": 2.19, "principal_refractive_indices": [2.164, 2.179, 2.236], "birefringence": 0.072, "reflectance_below_the_gap": 0.14, "electronic_polarisability_Å3_per_formula_unit": 19.7, "static_permittivity_tensor": [[12.7, 0, 0], [0, 10.5, 0], [0, 0, 12.9]], "electronic_permittivity_tensor": [[5.0, 0, 0], [0, 4.68, 0], [0, 0, 4.75]], "born_charges_e": [{"site": "Ba", "mean": 2.78, "tensor": [[2.72, 0, 0], [0, 3.2, 0], [0, 0, 2.42]]}, {"site": "Ca", "mean": 2.18, "tensor": [[2.36, 0, 0], [0, 1.68, 0.31], [0, 0.51, 2.52]]}, {"site": "Zn", "mean": 1.74, "tensor": [[2.07, 0, 0], [0, 1.41, 0], [0, 0, 1.73]]}, {"site": "S1", "mean": -2.34, "tensor": [[-2.86, 0, 0], [0, -2.17, 0], [0, 0, -1.98]]}, {"site": "S2", "mean": -2.18, "tensor": [[-2.15, 0, 0], [0, -2.06, 0.1], [0, 0.13, -2.34]]}], "infrared_active_frequencies_cm-1": [51, 94, 122, 124, 127, 137, 169, 203, 207, 218, 223, 257, 266, 268, 300, 322], "permittivity_that_each_adds": [1.28, 0.19, 0.18, 1.06, 0.47, 0.24, 0.03, 1.71, 0.0, 0.6, 0.19, 0.57, 0.05, 0.6, 0.02, 0.03], "other_optical_frequencies_cm-1": [54, 61, 62, 102, 109, 109, 127, 179, 180, 202, 210, 216, 231, 249, 266, 305, 312], "highest_polar_longitudinal_frequency_cm-1": 337}, "ground_state": {"method": "r²SCAN", "program": "our DFT code", "energy_above_hull_meV_per_atom": 23, "magnetic_order": "none"}, "repeats": [{"of": "the dielectric response", "report": ["VASP calculated the response to a field from finite fields, and the vibrations at Γ from displacements in r²SCAN, for the crystal as our DFT code relaxed it.", "Electronic permittivity ε∞, with the ions held: 4.97 along a, 4.67 along b and 4.73 along c, with a mean of 4.79. Well below the gap and above the vibrations, the mean gives a refractive index of 2.189, and the birefringence is 0.068.", "Born charges in e, as means over directions: Ba +2.78 (principal values +2.43, +2.72 and +3.20), Ca +2.16 (principal values +1.49, +2.34 and +2.64), Zn +1.75 (principal values +1.43, +1.74 and +2.08), S1 −2.33 (principal values −2.85, −2.17 and −1.97), S2 −2.18 (principal values −2.38, −2.15 and −2.01).", "Static permittivity, with the ions free and the cell held: 12.6 along a, 10.5 along b and 12.9 along c, with a mean of 12.0. Of the 7.20 that the ions add to the mean, 1.74 comes from the vibration at 203 cm⁻¹ (kinetic energy 67% S and 26% Ca), 1.29 from that at 52 cm⁻¹ (48% Ba, 23% S, 17% Zn and 13% Ca) and 1.05 from that at 124 cm⁻¹ (51% Ba, 27% Zn and 22% S). The polar vibrations' mean frequency, weighted by what each adds and taken over inverse squares, is 101 cm⁻¹.", "Optical vibrations at Γ, without the longitudinal shift, run from 52 to 322 cm⁻¹, and number 33. The lowest one's kinetic energy is 48% Ba, 23% S, 17% Zn and 13% Ca, and the highest one's 71% S, 15% Ca and 13% Zn. With the field that a long polar wave brings, the highest frequency in any direction is 336 cm⁻¹, and that vibration's kinetic energy is 62% S, 21% Ca and 16% Zn.", "VASP's response to a field is on a fixed k-mesh, and unlike our DFT code's has no test of its own error. We set its finite fields up to 2.5 times as strong as those from which VASP warns of tunnelling."]}], "notes_on_the_results": {"notes": ["Of the 7.21 that the ions add to the mean permittivity, 1.71 comes from the vibration at 203 cm⁻¹ (kinetic energy 69% S and 24% Ca), 1.28 from that at 51 cm⁻¹ (48% Ba, 23% S, 17% Zn and 13% Ca) and 1.06 from that at 124 cm⁻¹ (51% Ba, 27% Zn and 22% S). The polar vibrations' mean frequency, weighted by what each adds and taken over inverse squares, is 101 cm⁻¹.", "The lowest optical vibration's kinetic energy is 48% Ba, 23% S, 17% Zn and 13% Ca, and the highest one's 71% S, 15% Ca and 13% Zn.", "The structure's symmetry forbids piezoelectricity."]}, "run_times": {"this_property": ["Our DFT code, r²SCAN DFPT Γ-point phonons, permittivity and Born charges with their ground state (12 atoms, 81 k-points, further k-points of its own for the field's response): 29 s on 16 vCPUs (AMD EPYC)."]}}